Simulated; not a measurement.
{"material": "amorphous SiO₂/largely crystalline HfO₂ with an oxide layer of 75% Ba and 25% Tb", "family": "dipole layers between amorphous silica and largely crystalline hafnia", "design": {"dopant": "Tb", "codopant": "Ba", "share": 75}, "added_cations_1e14_per_cm2": {"Ba": 5.44, "Tb": 1.81}, "method": "Learned potentials made this structure. NEP89 quenched the two films, and PET-MAD relaxed them, and then, with every mass set to 25 u, melted the middle of the stack at 5000 K, held it at 3200 K for 4.5 ps, cooled it to 1400 K in 9 ps and then to 100 K, and relaxed it. r²SCAN in our DFT code at 500 eV (PAW, Γ point, dipole correction) then relaxed it for up to 12 steps, towards 0.12 eV/Å. Atoms tagged 0 stayed where the potentials put them, and those tagged 2 moved as one body. The undoped stacks' and crystalline oxides' values were calculated beforehand in our DFT code, with the same PAW files. A threshold shift is the vacuum step of a blank, which is the same stack with a layer of HfO₂, less this stack's. The learned potential is poor for open 4f shells, so it melted Y in place of Tb, and only the DFT relaxation tells the two apart. There Tb is trivalent, with its 4f electrons held in the core, so their levels are left out of the gap.", "check_against_measurements": "This method missed its check: for six elements, differences between mean shifts were 0.32 V off, where 0.25 was allowed and predicting no change gives 0.44. That supports a large change's direction, and not its size. The other quantities are unchecked. No measured shift was compared for Ba. No measured shift was compared for Tb.", "limits": "There is no silicon channel, gate metal or fixed charge, and the layer was put at the interface by hand. The potentials have no explicit long-range electrostatics. PET-MAD's energies favour large dipoles more than r²SCAN's do, so it probably exaggerates differences between layers. The slab's free faces can set its gap. The melt's height is fixed by an assumed volume for each oxide, which the added thickness mostly repeats.", "note": "This is one small glass. Its step scatters from glass to glass by 0.6 to 1.2 V, depending on the layer, so only the mean of many is a prediction. A state's shares are as our DFT code divides it among the atoms, and another division would give other shares.", "caution": "Some of these results are doubtful; see the notes after them.", "zero_of_the_shifts": "The blank only adds HfO₂ to HfO₂, which should shift nothing, yet its vacuum step lies 0.26 ± 0.05 V from that of the stack with no layer, for an unknown cause. So the zero of these shifts is unsure by about that much, and those from the blank were mostly more negative than the measured ones.", "threshold_shift_of_all_cells_V": {"mean": -1.059, "standard_error": 0.084, "cells": 127, "mean_from_the_stack_with_no_layer": -0.798}, "r2SCAN": {"vacuum_step_hafnia_less_silica_eV": -0.287, "slab_gap_eV": 4.208, "highest_filled_state_shares": {"Si": 0.0, "O": 0.95, "Hf": 0.05, "Ba": 0.0, "Tb": 0.0}, "lowest_empty_state_shares": {"Si": 0.36, "O": 0.61, "Hf": 0.0, "Ba": 0.02, "Tb": 0.0}, "threshold_shift_V": -0.334, "largest_force_left_eV_per_angstrom": 0.102, "dopants": {"Ba": {"effective_coordination_number": 5.78, "oxygen_bond_angstrom": 2.682, "share_of_its_oxygens_on_Si": 0.77, "share_of_its_oxygens_on_Hf": 0.26}, "Tb": {"effective_coordination_number": 5.57, "oxygen_bond_angstrom": 2.28, "share_of_its_oxygens_on_Si": 0.92, "share_of_its_oxygens_on_Hf": 0.17}}, "Si_O_Si_bridges": 39, "oxygens_on_one_Si": 17, "O_O_bonds": 0}, "structure_from_the_learned_potentials": {"cell_angstrom": [10.5, 10.5, 30.0], "elements": "Si O O Si Si O O O O Si O O O Si O Si O Si O O O O Si O Si Si Si Si O O Si O O O Si Si Si Si O O O O Si O O O Si O O O O O O O O Si O O O O O O O O O Si O Si O Si O Si O O O Hf O O Hf O Hf Hf Hf O O Hf Hf O Hf O O O Hf O Hf O O O O O Hf Hf O O Hf O Hf O O O O O O Hf Hf O O Hf O O O O O Hf O Hf O O O Hf O Hf O O O Hf Hf O O Hf O O O O Ba Ba O O O Ba Tb Ba Tb O O Ba O Ba O O O", "tags": "01111010111010101101110001110011001101001000010100111111110111100010000121221121212121122221121111212221221111211112212212112222221221121211212111111111111111111", "positions_angstrom": [[6.169, 8.598, 8.684], [0.917, 10.129, 11.552], [9.471, 3.173, 9.879], [9.844, 10.1, 11.411], [8.876, 7.246, 11.76], [3.147, 6.063, 6.925], [5.837, 5.851, 11.302], [7.966, 6.501, 6.182], [5.427, 8.126, 10.047], [10.005, 3.713, 13.965], [5.092, 5.345, 15.735], [3.481, 0.656, 8.345], [9.544, 8.394, 10.64], [1.668, 5.991, 7.615], [8.811, 3.055, 14.766], [1.436, 3.488, 6.316], [2.709, 1.018, 14.717], [2.423, 2.499, 14.028], [7.749, 8.847, 8.876], [10.251, 5.245, 14.451], [5.084, 0.909, 10.369], [1.866, 7.114, 11.667], [9.06, 3.06, 6.662], [9.16, 4.525, 7.306], [2.323, 1.757, 8.533], [9.767, 4.366, 10.964], [5.515, 4.684, 12.353], [1.928, 5.931, 10.63], [2.502, 4.258, 5.303], [5.231, 5.897, 5.525], [9.265, 8.335, 8.937], [8.874, 5.721, 11.125], [0.892, 1.212, 9.054], [1.892, 6.64, 9.095], [5.818, 7.46, 11.526], [3.861, 4.958, 14.806], [6.396, 6.218, 6.669], [1.752, 10.208, 15.451], [6.425, 4.864, 7.606], [9.197, 1.808, 7.695], [6.699, 4.162, 13.278], [5.918, 7.503, 7.525], [6.14, 3.351, 7.029], [2.119, 2.193, 6.98], [5.834, 2.175, 8.099], [2.902, 2.698, 9.711], [3.899, 4.96, 5.952], [4.86, 8.021, 12.631], [10.445, 3.09, 5.721], [4.702, 3.563, 6.28], [2.386, 8.935, 14.672], [2.727, 2.613, 12.411], [3.175, 4.935, 10.804], [0.729, 4.865, 10.61], [7.377, 7.798, 11.872], [3.435, 3.361, 11.089], [5.024, 3.38, 11.437], [9.233, 0.61, 10.199], [7.493, 2.953, 6.147], [4.216, 5.097, 13.231], [9.75, 7.501, 13.034], [10.453, 9.111, 8.294], [3.531, 3.296, 14.94], [9.209, 6.753, 8.513], [0.376, 6.528, 6.695], [5.028, 0.92, 8.763], [0.919, 2.949, 14.326], [9.854, 1.72, 9.178], [5.696, 10.062, 8.263], [9.309, 6.097, 7.065], [1.32, 4.409, 7.676], [9.517, 6.152, 15.704], [7.34, 10.215, 22.879], [5.68, 6.491, 20.393], [2.087, 2.479, 24.645], [5.591, 3.851, 23.17], [3.516, 3.458, 18.897], [3.416, 6.245, 18.788], [3.842, 6.434, 24.272], [2.031, 8.795, 20.907], [2.09, 3.849, 23.172], [4.955, 1.314, 15.802], [9.09, 9.101, 23.172], [5.906, 1.414, 19.871], [5.593, 5.289, 24.696], [7.328, 2.731, 20.449], [0.358, 7.452, 20.536], [7.339, 7.689, 22.688], [0.342, 6.436, 24.272], [0.338, 7.688, 22.688], [9.09, 7.73, 24.645], [5.483, 8.991, 21.046], [2.062, 9.882, 19.057], [5.592, 0.039, 24.695], [2.158, 4.883, 19.433], [0.251, 0.099, 15.22], [0.541, 6.076, 19.029], [9.176, 3.76, 21.016], [2.087, 7.729, 24.647], [7.243, 9.106, 19.168], [2.09, 9.1, 23.174], [7.342, 6.436, 24.272], [3.835, 7.688, 22.689], [8.826, 1.272, 20.346], [0.34, 1.186, 24.27], [0.34, 10.214, 22.882], [0.177, 2.348, 20.591], [7.987, 6.493, 15.338], [3.491, 0.628, 19.8], [8.814, 0.02, 17.458], [0.336, 2.438, 22.686], [3.86, 8.744, 18.942], [9.331, 5.075, 16.942], [9.315, 4.916, 18.967], [7.21, 7.663, 20.621], [9.09, 0.039, 24.696], [3.834, 2.438, 22.686], [3.864, 7.334, 20.482], [0.342, 4.965, 22.883], [2.091, 0.038, 24.696], [2.063, 3.342, 21.026], [5.588, 2.481, 24.641], [0.285, 8.76, 18.977], [5.401, 10.113, 19.18], [2.093, 5.288, 24.697], [3.841, 1.187, 24.27], [9.088, 2.481, 24.641], [3.841, 4.964, 22.882], [5.588, 7.73, 24.644], [9.091, 3.852, 23.17], [7.748, 3.682, 18.79], [7.341, 1.187, 24.268], [3.84, 10.214, 22.882], [0.633, 0.782, 19.429], [2.583, 5.866, 15.087], [5.59, 9.102, 23.171], [4.032, 2.463, 20.441], [7.336, 2.44, 22.685], [5.601, 3.636, 21.09], [9.176, 10.056, 19.259], [9.092, 5.289, 24.696], [9.159, 8.825, 21.07], [7.341, 4.966, 22.88], [2.144, 6.187, 21.006], [4.019, 7.618, 16.601], [8.514, 9.242, 15.032], [9.739, 3.566, 12.372], [10.482, 7.416, 15.776], [5.598, 0.628, 14.14], [3.777, 10.147, 12.512], [7.07, 4.411, 15.47], [7.112, 1.667, 12.179], [1.25, 7.182, 13.9], [8.793, 6.466, 20.137], [8.839, 10.289, 12.608], [10.013, 2.026, 16.816], [2.226, 10.189, 17.02], [2.06, 9.143, 9.553], [5.248, 10.398, 17.178], [6.253, 2.578, 16.226], [0.372, 3.539, 18.972]]}, "structure_after_r2SCAN": {"cell_angstrom": [10.5, 10.5, 30.0], "elements": "Si O O Si Si O O O O Si O O O Si O Si O Si O O O O Si O Si Si Si Si O O Si O O O Si Si Si Si O O O O Si O O O Si O O O O O O O O Si O O O O O O O O O Si O Si O Si O Si O O O Hf O O Hf O Hf Hf Hf O O Hf Hf O Hf O O O Hf O Hf O O O O O Hf Hf O O Hf O Hf O O O O O O Hf Hf O O Hf O O O O O Hf O Hf O O O Hf O Hf O O O Hf Hf O O Hf O O O O Ba Ba O O O Ba Tb Ba Tb O O Ba O Ba O O O", "tags": "01111010111010101101110001110011001101001000010100111111110111100010000121221121212121122221121111212221221111211112212212112222221221121211212111111111111111111", "positions_angstrom": [[6.169, 8.598, 8.684], [0.91, 10.172, 11.494], [9.597, 3.227, 9.797], [9.836, 10.113, 11.373], [8.925, 7.261, 11.664], [3.147, 6.063, 6.925], [5.901, 5.851, 11.372], [7.966, 6.501, 6.182], [5.43, 8.116, 10.055], [9.894, 3.707, 13.863], [5.039, 5.251, 15.73], [3.481, 0.656, 8.345], [9.608, 8.424, 10.562], [1.668, 5.991, 7.615], [8.798, 2.993, 14.746], [1.436, 3.488, 6.316], [2.621, 1.003, 14.402], [2.36, 2.52, 13.825], [7.749, 8.847, 8.876], [10.128, 5.258, 14.272], [5.078, 0.934, 10.361], [1.994, 7.2, 11.635], [9.06, 3.06, 6.662], [9.16, 4.525, 7.306], [2.323, 1.757, 8.533], [9.804, 4.385, 10.932], [5.526, 4.685, 12.411], [2.0, 5.974, 10.646], [2.502, 4.258, 5.303], [5.231, 5.897, 5.525], [9.264, 8.351, 8.882], [8.918, 5.746, 11.016], [0.892, 1.212, 9.054], [1.892, 6.64, 9.095], [5.875, 7.462, 11.538], [3.81, 4.903, 14.788], [6.396, 6.218, 6.669], [1.715, 10.239, 15.213], [6.425, 4.864, 7.606], [9.197, 1.808, 7.695], [6.648, 4.128, 13.381], [5.918, 7.503, 7.525], [6.14, 3.351, 7.029], [2.119, 2.193, 6.98], [5.834, 2.175, 8.099], [2.948, 2.764, 9.617], [3.899, 4.96, 5.952], [4.995, 8.028, 12.704], [10.445, 3.09, 5.721], [4.702, 3.563, 6.28], [2.447, 8.923, 14.627], [2.709, 2.679, 12.245], [3.274, 5.002, 10.68], [0.815, 4.891, 10.827], [7.441, 7.832, 11.744], [3.498, 3.426, 10.99], [5.062, 3.416, 11.417], [9.208, 0.629, 10.174], [7.493, 2.953, 6.147], [4.171, 5.088, 13.212], [9.797, 7.524, 12.93], [10.414, 9.13, 8.179], [3.429, 3.248, 14.842], [9.209, 6.753, 8.513], [0.376, 6.528, 6.695], [5.028, 0.92, 8.763], [0.865, 2.996, 14.113], [9.854, 1.72, 9.178], [5.696, 10.062, 8.263], [9.309, 6.097, 7.065], [1.32, 4.409, 7.676], [9.365, 6.199, 15.479], [7.156, 10.386, 22.559], [5.533, 6.684, 20.053], [1.902, 2.65, 24.325], [5.407, 4.022, 22.85], [3.259, 3.551, 18.545], [3.28, 6.365, 18.504], [3.658, 6.605, 23.952], [1.862, 8.955, 20.622], [1.906, 4.02, 22.852], [4.773, 1.286, 15.592], [8.906, 9.272, 22.852], [5.724, 1.62, 19.465], [5.409, 5.46, 24.376], [7.109, 2.928, 20.09], [0.173, 7.616, 20.224], [7.155, 7.86, 22.368], [0.158, 6.607, 23.952], [0.153, 7.859, 22.368], [8.906, 7.902, 24.325], [5.327, 9.165, 20.733], [1.924, 10.021, 18.803], [5.408, 0.21, 24.375], [1.972, 5.045, 19.115], [0.212, 0.008, 14.886], [0.349, 6.226, 18.726], [8.972, 3.945, 20.676], [1.903, 7.9, 24.327], [7.104, 9.292, 18.851], [1.905, 9.271, 22.854], [7.158, 6.607, 23.952], [3.651, 7.859, 22.369], [8.639, 1.484, 19.995], [0.156, 1.358, 23.95], [0.156, 10.385, 22.562], [-0.011, 2.511, 20.298], [7.838, 6.551, 15.146], [3.35, 0.76, 19.547], [8.794, 0.246, 17.161], [0.152, 2.608, 22.366], [3.68, 8.875, 18.656], [9.182, 5.106, 16.7], [9.14, 5.052, 18.722], [7.06, 7.85, 20.308], [8.906, 0.21, 24.376], [3.65, 2.608, 22.366], [3.693, 7.476, 20.187], [0.158, 5.136, 22.563], [1.907, 0.209, 24.376], [1.888, 3.526, 20.716], [5.404, 2.652, 24.321], [0.136, 8.927, 18.676], [5.23, 10.264, 18.918], [1.909, 5.459, 24.377], [3.657, 1.358, 23.95], [8.903, 2.652, 24.321], [3.656, 5.135, 22.562], [5.404, 7.901, 24.324], [8.906, 4.022, 22.85], [7.464, 3.955, 18.443], [7.157, 1.358, 23.948], [3.656, 10.384, 22.562], [0.495, 0.927, 19.208], [2.539, 5.823, 15.069], [5.406, 9.272, 22.851], [3.835, 2.626, 20.114], [7.152, 2.611, 22.365], [5.398, 3.806, 20.76], [9.024, 10.247, 18.964], [8.907, 5.46, 24.376], [8.988, 9.006, 20.758], [7.157, 5.137, 22.56], [1.958, 6.352, 20.691], [4.21, 7.653, 16.384], [8.444, 9.289, 14.914], [9.562, 3.532, 12.284], [10.368, 7.424, 15.63], [5.491, 0.636, 13.952], [3.777, 10.079, 12.34], [7.056, 4.317, 15.655], [7.103, 1.702, 12.188], [1.26, 7.186, 13.877], [8.633, 6.648, 19.848], [8.806, 10.282, 12.539], [10.369, 2.021, 16.598], [2.09, 10.512, 16.786], [1.994, 9.154, 9.469], [5.104, 10.343, 16.91], [6.062, 2.492, 16.129], [0.192, 3.68, 18.688]]}, "notes_on_the_results": {"known_limit": "Where our DFT code holds a lanthanide's 4f shell in the core, it uses pslibrary's PAW files with an added f projector. That projector was set by agreement with VASP, so a repeat in VASP isn't wholly independent. "}, "run_times": ["melt and quench of 2 cells with the learned potential PET-MAD, 64 runs (161 atoms): 2,252 to 5,806 s each on 4 vCPUs (AMD EPYC, Intel Xeon).", "r²SCAN relaxation in our DFT code, 127 runs (161 atoms): 147 to 1,047 s each on 16 vCPUs (AMD EPYC, Intel Xeon).", "HSE06 single point in our DFT code, 4 runs (161 atoms): 501 to 868 s each on 16 vCPUs (AMD EPYC, Intel Xeon)."]}